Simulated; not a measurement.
{"formula": "LaRh2Zn3", "space_group": "P6/mmm", "property": "orbital make-up of the electronic states", "method": {"name": "r²SCAN, with Löwdin's projections of the states", "program": "our DFT code", "known_error": "In our tests on 61 crystals, our DFT code and VASP agreed within 0.05 eV on a centre and 1 point on a share nine times in ten, but another choice of orbitals often changes a share by 10 to 60% of itself, and typically moves a centre by 0.1 eV, or by 0.3 for an early metal's d and 0.7 for a metal's p."}, "notes": ["Our DFT code projects the states on free atoms' orbitals, made orthogonal by Löwdin's method, and our own script averages over energy, so counts and shares are approximate.", "A shell's centre is the mean energy of the middle 80% of its filled states, over all its element's atoms, and its marks are the means around their 10% and 90% points. Its count includes its share of the bonds, so a formally empty shell has one too.", "In our tests against measurement (in arXiv:1505.05245 and arXiv:2007.11150), r²SCAN put the d states of Zn and Cd 1.6 to 3.2 eV too high.", "Energies are from the Fermi level, and states are counted down to −12 eV, or −17 for La 5d and Zn 3d. A shell may have gaps between its marks, so its centre is a mean and needn't be a level. Weight in a distant band can pull a mark far out, and the centre too.", "Densities of states are of both spins, and are converged to about 5%, except beside narrow peaks and in dips. Those at the Fermi level are averaged over about 0.1 eV, so beside a steep edge they take in its tail.", "The rest of the states lies in shells that aren't named, such as most elements' outer s, or in no orbital, as between the atoms. Most metals' empty p shells aren't projected on, so their neighbours' counts and shares take in part of that weight.", "The d shell of La is wide enough to take in part of the neighbours' states, so its weight in the filled states and at the Fermi level can be too high.", "The f shell of La is empty in the free atom, so its count is mixed in from other states, and its weight in the filled states and at the Fermi level depends much on the projection."], "structure": {"cell": {"a": 5.417, "c": 4.118}, "sites": [["La", "1a", 0, 0, 0], ["Rh", "2c", "1/3", "2/3", 0], ["Zn", "3g", 0.5, 0, 0.5]], "relaxed_in": "r²SCAN", "starting_structure": "a calculated one from the Open Quantum Materials Database"}, "values": {"filled_shells": {"La 5d": {"electrons_per_atom": 2.4, "centre_eV": -2.53, "lower_mark_eV": -6.1, "upper_mark_eV": -0.3}, "La 4f": {"electrons_per_atom": 0.2, "centre_eV": -1.88, "lower_mark_eV": -4.4, "upper_mark_eV": -0.4}, "Rh 4d": {"electrons_per_atom": 8.7, "centre_eV": -2.12, "lower_mark_eV": -4.0, "upper_mark_eV": -0.8}, "Zn 3d": {"electrons_per_atom": 10.0, "centre_eV": -7.29, "lower_mark_eV": -7.7, "upper_mark_eV": -6.9}}, "states_at_the_fermi_level_per_eV_per_atom": 0.49, "mean_states_per_eV_per_atom_in_ranges_from_the_fermi_level": {"−1.5 to 0 eV": 0.85, "−0.3 to 0 eV": 0.47, "0 to 0.3 eV": 0.52, "0 to 1.5 eV": 0.56}, "shares_at_the_fermi_level_percent": {"La 5d": 32, "Rh 4d": 27, "La 4f": 2, "Zn 3d": 2, "the rest": 38}, "states_at_the_fermi_level_per_eV_per_atom_of_its_element": {"La 5d": 0.93, "La 4f": 0.057, "Rh 4d": 0.39, "Zn 3d": 0.016}}, "ground_state": {"method": "r²SCAN", "program": "our DFT code", "energy_above_hull_meV_per_atom": 78, "magnetic_order": "none"}, "notes_on_the_results": {"notes": ["Within 1.5 eV of the Fermi level the density of states, per eV and atom and averaged over about 0.1 eV, is highest (1.40) at −1.30 eV. Within 1.5 eV of the Fermi level it is lowest (0.38) at +0.45 eV.", "The remaining notes are on the crystal's structure and ground state.", "The crystal lies 78 meV per atom above another structure of this formula, one from our own calculations in space group P6/mmm too but with its atoms arranged differently."]}, "run_times": {"this_property": ["Our DFT code, r²SCAN single point with density of states (6 atoms, 576 k-points, 3,136-point k-mesh for the density of states): 27 s on 4 vCPUs (AMD EPYC)."]}}